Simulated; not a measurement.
{"formula": "Ca3Pd7Sb4", "space_group": "C2/m", "property": "electric field gradients and quadrupole couplings", "method": {"name": "r²SCAN", "program": "our DFT code", "known_error": "In our tests on 74 crystals, 83 quadrupole couplings of various elements lay typically 10% from the measured ones, and within 25% four times in five, though small ones can be far off."}, "notes": ["The gradients are for atoms at rest. Vzz is the tensor's principal value of largest size. A coupling is the size of eQVzz/h, for the isotope's tabulated quadrupole moment Q (Stone, IAEA, INDC(NDS)-0833, 2021). A site's number counts its element's sites in the structure's order.", "Spin–orbit coupling is left out, which can move the gradients at and beside Sb. In our tests it moved some heavy elements' by next to nothing, and Bi's in Bi₂Se₃ by over half."], "caution": "Some of these results are doubtful; see the notes after them.", "structure": {"cell": {"a": 16.534, "b": 4.385, "c": 9.644, "beta": 124.76}, "sites": [["Ca", "2a", 0, 0, 0], ["Ca", "4i", 0.3359, 0, 0.3266], ["Pd", "2c", 0, 0, 0.5], ["Pd", "4i", 0.1329, 0, 0.869], ["Pd", "4i", 0.3009, 0, 0.6424], ["Pd", "4i", 0.4971, 0, 0.2514], ["Sb", "4i", 0.1112, 0, 0.3873], ["Sb", "4i", 0.3207, 0, 0.9446]], "relaxed_in": "r²SCAN", "starting_structure": "a calculated one from the Alexandria database"}, "values": {"sites": {"Ca1": {"Vzz_1e21_V_per_m2": -3.39, "asymmetry": 0.02, "isotope": "43Ca", "quadrupole_coupling_size_MHz": 3.34, "highest_NQR_line_MHz": 0.716}, "Ca2": {"Vzz_1e21_V_per_m2": 1.11, "asymmetry": 0.58, "isotope": "43Ca", "quadrupole_coupling_size_MHz": 1.09, "highest_NQR_line_MHz": 0.226}, "Pd1": {"Vzz_1e21_V_per_m2": -7.18, "asymmetry": 0.24, "isotope": "105Pd", "quadrupole_coupling_size_MHz": 115, "highest_NQR_line_MHz": 34.0}, "Pd2": {"Vzz_1e21_V_per_m2": -5.53, "asymmetry": 0.92, "isotope": "105Pd", "quadrupole_coupling_size_MHz": 88.2, "highest_NQR_line_MHz": 23.7}, "Pd3": {"Vzz_1e21_V_per_m2": 1.28, "asymmetry": 0.74, "isotope": "105Pd", "quadrupole_coupling_size_MHz": 20.5, "highest_NQR_line_MHz": 5.65}, "Pd4": {"Vzz_1e21_V_per_m2": 4.51, "asymmetry": 0.87, "isotope": "105Pd", "quadrupole_coupling_size_MHz": 72.0, "highest_NQR_line_MHz": 19.4}, "Sb1": {"Vzz_1e21_V_per_m2": -9.83, "asymmetry": 0.32, "Vzz_axis": "at 25° to its shortest bond (to Pd)", "isotope": "121Sb", "quadrupole_coupling_size_MHz": 129, "highest_NQR_line_MHz": 38.0}, "Sb2": {"Vzz_1e21_V_per_m2": 15.5, "asymmetry": 0.65, "Vzz_axis": "at 74° to its shortest bond (to Pd)", "isotope": "121Sb", "quadrupole_coupling_size_MHz": 204, "highest_NQR_line_MHz": 57.1}}}, "ground_state": {"method": "r²SCAN", "program": "our DFT code", "energy_above_hull_meV_per_atom": 15, "magnetic_order": "none"}, "notes_on_the_results": {"notes": ["By Löwdin's projections, Sb1's p orbital along the axis of Vzz holds 1.28 electrons, and the two across it 1.19 each on average; Sb2's p orbital along the axis of Vzz holds 1.12 electrons, and the two across it 1.25 each on average. These counts move charge from anions to cations, so they compare only between sites with like neighbours, and to about 0.03 electron. In our tests an imbalance of under 0.2 electron followed the gradient poorly.", "The gradient at Pd1, Pd2, Pd3 and Pd4 is what is left of large parts that cancel. In our repeats of gradients over 0.3 × 10²¹ V/m² that passed our other checks, our DFT code's and VASP's sizes differed by over a quarter at 3 of 36 sites of Pd and 12 of 55 of Pt.", "At Ca1, Ca2, Pd1, Pd2, Pd3 and Pd4, a coarser mesh of k-points may change the gradient by up to a quarter, or by 0.04 × 10²¹ V/m² where it is small.", "Where the asymmetry is near 1, Vzz's sign and axis say little."]}, "run_times": {"this_property": ["Our DFT code, r²SCAN single point with electric field gradients, 2 runs (14 atoms): 22 s (324 k-points) and 38 s (675 k-points) on 16 vCPUs (AMD EPYC).", "Our DFT code, r²SCAN single point (14 atoms, 324 k-points): 25 s on 16 vCPUs (AMD EPYC).", "Together these used 23 vCPU-minutes."]}}